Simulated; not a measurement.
{"formula": "NiTi6N4", "space_group": "Cmcm", "property": "orbital make-up of the electronic states", "method": {"name": "r²SCAN, with Löwdin's projections of the states", "program": "our DFT code", "known_error": "In our tests on 61 crystals, our DFT code and VASP agreed within 0.05 eV on a centre and 1 point on a share nine times in ten, but another choice of orbitals often changes a share by 10 to 60% of itself, and typically moves a centre by 0.1 eV, or by 0.3 for an early metal's d and 0.7 for a metal's p."}, "notes": ["Our DFT code projects the states on free atoms' orbitals, made orthogonal by Löwdin's method, and our own script averages over energy, so counts and shares are approximate.", "A shell's centre is the mean energy of the middle 80% of its filled states, over all its element's atoms, and its marks are the means around their 10% and 90% points. Its count includes its share of the bonds, so a formally empty shell has one too.", "What a shell has below the lowest energy that is counted, as in the 2s bands of N, O and F, is left out, so its count can be short.", "Energies are from the Fermi level, and states are counted down to −12 eV. A shell may have gaps between its marks, so its centre is a mean and needn't be a level. Weight in a distant band can pull a mark far out, and the centre too.", "Densities of states are of both spins, and are converged to about 5%, except beside narrow peaks and in dips. Those at the Fermi level are averaged over about 0.1 eV, so beside a steep edge they take in its tail.", "The rest of the states lies in shells that aren't named, such as most elements' outer s, or in no orbital, as between the atoms. Most metals' empty p shells aren't projected on, so their neighbours' counts and shares take in part of that weight."], "structure": {"cell": {"a": 3.015, "b": 10.124, "c": 15.743}, "sites": [["Ni", "4c", 0, 0.1607, 0.25], ["Ti", "4a", 0, 0, 0], ["Ti", "4c", 0, 0.8472, 0.25], ["Ti", "8f", 0, 0.2766, 0.0795], ["Ti", "8f", 0, 0.4611, 0.6526], ["N", "8f", 0, 0.0926, 0.6216], ["N", "8f", 0, 0.363, 0.5401]], "relaxed_in": "r²SCAN", "starting_structure": "a calculated one from the Alexandria database"}, "values": {"filled_shells": {"Ni 3d": {"electrons_per_atom": 8.8, "centre_eV": -2.61, "lower_mark_eV": -3.2, "upper_mark_eV": -1.4}, "Ti 3d": {"electrons_per_atom": 2.7, "centre_eV": -3.0, "lower_mark_eV": -6.2, "upper_mark_eV": -0.4}, "N 2p": {"electrons_per_atom": 4.2, "centre_eV": -5.46, "lower_mark_eV": -6.9, "upper_mark_eV": -4.0}}, "states_at_the_fermi_level_per_eV_per_atom": 0.47, "mean_states_per_eV_per_atom_in_ranges_from_the_fermi_level": {"−1.5 to 0 eV": 0.48, "−0.3 to 0 eV": 0.5, "0 to 0.3 eV": 0.5, "0 to 1.5 eV": 0.64}, "shares_at_the_fermi_level_percent": {"Ti 3d": 77, "Ni 3d": 11, "N 2p": 5, "the rest": 7}, "states_at_the_fermi_level_per_eV_per_atom_of_its_element": {"Ni 3d": 0.57, "Ti 3d": 0.66, "N 2p": 0.07}}, "ground_state": {"method": "r²SCAN", "program": "our DFT code", "energy_above_hull_meV_per_atom": 2, "magnetic_order": "none"}, "notes_on_the_results": {"notes": ["Within 1.5 eV of the Fermi level the density of states, per eV and atom and averaged over about 0.1 eV, is highest (1.00) at +1.10 eV. Within 1.5 eV of the Fermi level it is lowest (0.33) at −0.70 eV."]}, "run_times": {"this_property": ["Our DFT code, r²SCAN single point with density of states (22 atoms, 432 k-points, 2,645-point k-mesh for the density of states): 68 s on 16 vCPUs (AMD EPYC)."]}}